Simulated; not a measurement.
{"formula": "YSi", "space_group": "Cmcm", "property": "a structure, formation energy and energy above competing phases from up to four learned potentials", "method": {"name": "a look by learned potentials, starting from the crystal as relaxed in r²SCAN", "program": "UPET 0.3.1; MACE 0.3.16; ASE 3.30", "run_in": "the learned potential PET-MAD", "as_run": ["Learned potentials relaxed the crystal again, with its symmetry kept, so the structure and all values here come from their relaxations and not from DFT's. They give no moments and no gap. This is PET-MAD's structure."], "in_general": "Up to four learned potentials, and not DFT, relax the crystal, its elements and its likeliest competing phases: PET-MAD 1.6 and PET-OMATPES, which learned r²SCAN, and PET-OMat and MACE-MPA-0, which learned PBE. The first that suits it gives the values. None has dispersion or tells magnetic orders apart. For nine in ten dense, nonmagnetic crystals, volume was within 1% of r²SCAN's, and energy above competing phases within 25 meV per atom. ASE relaxes each structure, and our own scripts compare their energies. A gas is taken as a solid, with a fixed correction to r²SCAN's gas in the potentials that learned that functional."}, "notes": ["potential | learned from | space group | volume (Å³ per atom) | formation energy (eV per atom) | height above the lowest mixture (meV per atom) | height above the formula's lowest other listed structure (meV per atom)", "Fixed settings of the potentials' relaxations of a crystal and its competing phases, unless a run says otherwise: BFGS moves the atoms and the cell together, in steps of up to 0.15 Å, until the forces are under 0.003 eV/Å or ten energies in a row lie within 0.04 meV per atom. It stops after 300 steps, or fewer in a cell of over 20 atoms, and has then settled only if its energy moved by under 2 meV per atom in the last fifth of those steps."], "structure": {"cell": {"a": 4.287, "b": 10.561, "c": 3.84}, "sites": [["Y", "4c", 0, 0.1404, 0.25], ["Si", "4c", 0, 0.4244, 0.25]], "relaxed_in": "r²SCAN", "starting_structure": "a calculated one from the Materials Project"}, "values": {"volume_in_a_learned_potential_at_its_own_relaxed_structure_in_Å³_per_atom": 21.74, "formation_energy_in_a_learned_potential_at_its_own_relaxed_structures_in_eV_per_atom": -0.915, "energy_above_competing_phases_in_a_learned_potential_at_its_own_relaxed_structures_in_meV_per_atom": -74}, "notes_on_the_results": {"notes": ["Learned potentials relaxed the crystal again, with its symmetry kept, so the structure and all values here come from their relaxations and not from DFT's. They give no moments and no gap. This is PET-MAD's structure.", "Relaxed YSi: space group Cmcm, 4 atoms in the primitive cell, 21.74 Å³ per atom, 4.47 g/cm³", "{\"group\": \"Cmcm\", \"cell\": {\"a\": 4.311, \"b\": 10.594, \"c\": 3.809}, \"sites\": [[\"Y\", \"4c\", 0, 0.141, 0.25], [\"Si\", \"4c\", 0, 0.425, 0.25]]}", "Neighbours: Y has 7 Si (4 at 2.96, 1 at 3.01 and 2 at 3.14 Å) and 6 Y (2 at 3.54 and 4 at 3.69 Å). Si has 2 Si at 2.48 Å (100° apart) and 7 Y (4 at 2.96, 1 at 3.01 and 2 at 3.14 Å).", "PET-MAD | r²SCAN | Cmcm | 21.74 | −0.915 | −74 | −4", "PET-OMATPES | r²SCAN | Cmcm | 21.74 | −0.899 | −57 | 3", "PET-OMat | PBE | Cmcm | 21.70 | −0.857 | −83 | 0", "MACE-MPA-0 | PBE | Cmcm | 21.72 | −0.853 | −83 | −1", "Each potential's energies are on its own scale. It relaxed the elements too, and the listed phases that were likeliest to compete: 8 compounds of other formulas and 2 other structures of this formula. In PET-MAD the energy above these competing phases is −74 meV per atom, which is the height above the mixture. The crystal lies within 5 meV per atom of the lowest other listed structure in that potential, which counts as a tie.", "In PET-MAD and PET-OMATPES, the lowest mixture is 77% Y₁₁Si₁₀ (structure by analogy, space group I4/mmm) and 23% Y₈Si₁₁ (from OQMD, space group Imm2), by atoms. In PET-OMat and MACE-MPA-0, it is 59% Y₅Si₄ (structure by analogy, space group P4_12_12) and 41% Y₈Si₁₁ (from OQMD, space group Imm2), by atoms. In each potential, the formula's lowest other listed structure is YSi (structure by analogy, space group Pnma).", "Relaxing the crystal took 11 steps in PET-MAD, 10 steps in PET-OMATPES (from PET-MAD's result), 7 steps in PET-OMat and 12 steps in MACE-MPA-0."]}, "run_times": {"this_calculation": ["The learned potentials MACE-MPA-0, PET-MAD, PET-OMat and PET-OMATPES, relaxation in each, 15 runs: from 18 s (4 atoms) to 48 s (42 atoms) on 4 vCPUs, summing to 7.5 min."]}}